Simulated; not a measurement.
{"formula": "SrPd2Al10", "space_group": "Cmcm", "property": "relaxed structure and formation energy", "method": {"name": "r²SCAN", "program": "dft", "known_error": "On alloys and other crystals with few anions or none in our tests, it missed measured formation enthalpies by 0.05 eV per atom and volumes by 1.5% on average. Its competing phases and elements may have used any of our builds. Put on one zero, their energies agreed within 0.13 meV per atom in nine of ten, but about one magnetic run in fifty ended in another state."}, "notes": ["A learned potential took the relaxation's first steps, and DFT finished it. No distortion of lower symmetry was looked for, except any that an order of spins or orbitals brings, so the crystal may be unstable against one.", "The hull is built from a list of measured and predicted phases of these elements, in the same method. Most of those were relaxed by a learned potential and then loosely by DFT, which in a few left the potential's cell as it was.", "In our tests the cohesive energies of 22 transition metals missed by 0.4 eV per atom on average, and a compound carries its elements' errors in proportion.", "The states at the Fermi level are averaged over about 0.1 eV.", "A label such as Al1 counts that element's sites, in the structure's order.", "The formation energy is relative to fcc Sr (ferromagnetic in r²SCAN, unlike the real metal; the moments lower that metal by about 8 meV per Sr atom), fcc Pd (ferromagnetic in r²SCAN, unlike the real metal; the moments lower that metal by about 10 meV per Pd atom) and fcc Al.", "Our list of phases has no other structure of this formula, so none was compared."], "structure": {"cell": {"a": 9.164, "b": 10.411, "c": 9.296}, "sites": [["Sr", "4c", 0, 0.1228, 0.25], ["Pd", "8d", 0.25, 0.25, 0], ["Al", "8e", 0.2232, 0, 0], ["Al", "8f", 0, 0.1632, 0.6044], ["Al", "8f", 0, 0.3864, 0.0615], ["Al", "8g", 0.143, 0.6211, 0.25], ["Al", "8g", 0.2352, 0.3699, 0.25]], "relaxed_in": "r²SCAN", "before_relaxation": {"source": "a calculated one from the Alexandria database", "space_group": "Cmcm", "cell": {"a": 9.186, "b": 10.447, "c": 9.467}, "sites": [["Sr", "4c", 0, 0.1235, 0.25], ["Pd", "8d", 0.25, 0.25, 0], ["Al", "8e", 0.2225, 0, 0], ["Al", "8f", 0, 0.1612, 0.6048], ["Al", "8f", 0, 0.3857, 0.0595], ["Al", "8g", 0.1438, 0.6213, 0.25], ["Al", "8g", 0.232, 0.3699, 0.25]]}}, "values": {"formation_energy_eV_per_atom": -0.387, "energy_above_hull_meV_per_atom": 31, "cohesive_energy_eV_per_atom": 3.92, "band_gap_eV": 0.0, "states_at_fermi_level_per_eV_per_atom": 0.36, "unenhanced_sommerfeld_coefficient_mJ_per_K2_per_mol_of_atoms": 0.86, "density_g_per_cm3": 4.27, "volume_Å3_per_atom": 17.06, "magnetic_order": "none", "dimensions_of_bonding": 3, "is_polar": false, "nearest_neighbours_Å": {"Pd–Al": 2.61, "Al–Al": 2.62, "Sr–Al": 3.26}, "neighbours": {"Sr": "16 Al at 3.26 to 3.58 Å and 4 Pd at 3.52 Å", "Pd": "10 Al at 2.61 to 2.86 Å and 2 Sr at 3.52 Å [icosahedron]", "Al1": "2 Pd at 2.61 Å, 8 Al at 2.72 to 2.91 Å and 2 Sr at 3.35 Å [distorted icosahedron]", "Al2 and Al5": "2 Pd at 2.64 to 2.65 Å, 8 Al at 2.71 to 2.93 Å and 2 Sr at 3.27 to 3.58 Å [distorted icosahedron]", "Al3": "10 Al at 2.63 to 3.28 Å, 2 Pd at 2.76 Å and 1 Sr at 3.26 Å", "Al4": "11 Al at 2.62 to 3.28 Å, 2 Pd at 2.86 Å and 1 Sr at 3.27 Å"}, "lowest_mixture_of_other_formulas": [{"formula": "SrPd2Al8", "space_group": "C2/m", "share_of_atoms": 0.846, "formation_energy_eV_per_atom": -0.494, "structure_is_by_analogy": true}, {"formula": "Al", "share_of_atoms": 0.154}], "energy_above_that_mixture_meV_per_atom": 31}, "notes_on_the_results": {"notes": ["No moments survive from a start with parallel spins."]}, "run_times": {"relaxation_and_ground_state": ["The learned potential PET-MAD, first guess at the structure, which DFT may not use (26 atoms): 16 s on 4 vCPUs (AMD EPYC).", "r²SCAN single point, 2 runs (26 atoms): 17 s (72 k-points, light settings) and 36 s (32 k-points, spin-polarised) on 4 vCPUs (AMD EPYC).", "r²SCAN single point, 2 runs (26 atoms): 9 s (72 k-points, spin-polarised, light settings) and 14 s (192 k-points) on 16 vCPUs (AMD EPYC).", "r²SCAN relaxation, 2 runs (26 atoms, 5 steps): 15 s (96 k-points) and 21 s (192 k-points) on 16 vCPUs (AMD EPYC).", "r²SCAN single point with band energies (26 atoms, 108 k-points, bands at 109 k-points): 23 s on 16 vCPUs (AMD EPYC).", "Together these used 26 vCPU-minutes."]}}